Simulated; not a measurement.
{"film": "amorphous SiBCN with 8% H", "guest": "Ir", "method": "Plane-wave PAW DFT in our DFT code, at Γ, in fixed periodic cells with one added atom of the guest. Many starts were proposed by a learned potential, and r²SCAN found every structure here, with a cutoff of 330 eV, coarse grids and a held total spin. Energies are single points at those structures, with a free spin and the program's search for lower electronic states, in r²SCAN, r²SCAN+rVV10 and PBEsol at 570 eV, and in HSE06 and DD-PBE0 at 510 eV. (The cutoffs are smooth, and the program's warnings quote their upper ends, 10% higher.) Another method may prefer another site, spin or path than r²SCAN's. DD-PBE0 is PBE0 with 1/ε∞ of exact exchange, here 0.27. A full shell with a wide gap was tested for a magnetic state only in r²SCAN. There is no spin–orbit coupling, and no thermal or zero-point term. A cell's highest filled and lowest empty Kohn–Sham levels are given where they lie at the guest, shifted for its images, which can put them outside the gap.", "cells": "The film is modelled by 5 periodic cells, with no surface, which were chosen from 12 for a low energy and a wide gap. Each was built from chosen groups, with no dangling bond, by Wooten, Winer and Weaire's bond switching on our own rough springs, at a chosen 2.3 g/cm³, so its chemistry is assumed, and a deposited film has more defects. The learned potential PET-MAD-S 1.6 then relaxed each, with or without a brief anneal, and kept whichever of 20 or more local disturbances lowered it, and r²SCAN+rVV10 relaxed it to zero stress. This record uses 3 of them. Once relaxed, the first has a threefold Si, a twofold B and two threefold C, and the second a twofold N.", "check_against_measurements": "We found no measured energy of solution or charge level to check these against. Ten ions' bonds in silica, two silicate glasses and As₂Se₃ were a mean of 3.7% from those in X-ray absorption, and mostly too long, which missed our mark of 3%. The measured ions have compensating charges nearby, which these lack, and six are in a glass of another composition.", "known_errors": "Cells scatter by a median 0.14 eV, and in 10 trials another seed's first search moved the stablest energy by a mean of 0.15 eV (each about 6% of a typical one), and at worst by 0.65 eV. In cells four times as large, 9 energies at charge +1 moved by a mean of 0.02 eV (about 1%), 16 at +2 by 0.10 eV (2%), and 10 at higher charges by 0.25 eV (5%), and at worst by 0.53 eV. About a tenth of charged sites have a potential that is centred away from the guest, and can be further off. VASP's r²SCAN, at the same structures, differed from 21 energies of solution by a mean of 0.04 eV (1.5%). A search twice as hard found a site over 0.1 eV lower for 16 of 81 charges, and ended that much higher for 3. Real films have rarer and deeper sites, and other defects, than a few small cells do, and their density may differ.", "film_alone": {"atoms_in_a_cell": {"Si": 28, "B": 24, "N": 54, "C": 8, "H": 10}, "density_g_per_cm3": 2.4, "r²SCAN_permittivity_at_Γ_as_a_median_of_three_cells": {"static": 6.78, "optical": 3.76}, "gap_at_Γ_eV": {"r²SCAN": 2.57, "r²SCAN+rVV10": 2.55, "PBEsol": 2.1, "HSE06": 3.32, "DD-PBE0": 4.23}, "flaws_summed_over_these_cells": {"Si with 3 bonds": 1, "Si with 5 bonds": 1, "B with 2 bonds": 1, "N with 4 bonds": 4, "C with 3 bonds": 2, "N with 2 bonds": 1, "B with 4 bonds": 2}}, "definitions": "An energy of solution is that of moving one atom from its own crystal (fcc Ir, relaxed in each semilocal method on a dense mesh), or from the vacuum, to the lowest site found in a cell. Any electrons go to or from the middle of that method's gap. A real contact sets another Fermi level, and each eV higher adds the charge × 1 eV, so a negative energy needn't mean that the metal dissolves. A charge is the whole cell's, and needn't be the guest's oxidation state. Its images are corrected by Kumagai and Oba's scheme. Charges from −1 to +3 were tried. A learned potential relaxed over 100 starts in a cell, in its voids and its bonds, and at each charge r²SCAN relaxed the lowest few and some others. In cell 1 r²SCAN also started from low sites found there for Ru. In cell 2 r²SCAN also started from low sites found there for Ru. The guest replaces no atom, so a slow reaction with the film could end lower. A charge has values only if r²SCAN leaves no loose electron, hole or spin in the film in at least half of the cells, though the film's own bonds may take up or give a pair of electrons. A level under 0 or over the gap lies in a band. Two of the film's atoms count as bonded up to 0.33 Å over their covalent radii's sum, unless both are Si, Ge, B or P and they share two or more N, O or C neighbours. A bond is listed as broken or made only if their distance also changes by over 0.5 Å, and a metal's contacts with metals, Si or Ge aren't listed.", "stablest_charge_at_mid-gap": {"r²SCAN": "−1", "r²SCAN+rVV10": "−1", "PBEsol": "0", "HSE06": "0", "DD-PBE0": "0"}, "its_mean_energy_of_solution_eV": {"from_its_crystal": {"PBEsol": -0.11}, "from_the_free_atom": {"r²SCAN": -7.33, "r²SCAN+rVV10": -7.75, "PBEsol": -8.49, "HSE06": -6.81, "DD-PBE0": -6.74}}, "references'_moments_μB": {"the_free_atom": 3.0}, "mean_charge_levels_over_the_valence_edge_eV": {"r²SCAN": {"+1/0": 1.07, "0/−1": 1.24}, "r²SCAN+rVV10": {"+1/0": 1.07, "0/−1": 1.24}, "PBEsol": {"+1/0": 0.99, "0/−1": 1.09}, "HSE06": {"+1/0": 1.62, "0/−1": 1.77}, "DD-PBE0": {"+1/0": 2.08, "0/−1": 2.25}}, "methods_agree_on": {"the_stablest_charge": false, "the_sign_from_its_crystal": true, "the_sign_from_the_free_atom": true}, "by_charge": {"−1": {"mean_from_its_crystal_eV": {"PBEsol": -0.08}, "mean_from_the_free_atom_eV": {"r²SCAN": -7.33, "r²SCAN+rVV10": -7.75, "PBEsol": -8.45, "HSE06": -6.7, "DD-PBE0": -6.61}, "r²SCAN_lowest_sites": {"cell 1": {"from_its_crystal_eV": -0.14, "charge_correction_in_that_eV": 0.29, "film's_bonds_changed": {"broken": {"Si–N": 1, "B–C": 1}, "made": {"Si–N": 1, "B–B": 1, "C–N": 1}}, "neighbours_Å": "C 2.05, B 2.14, N 2.27, Si 2.28, Si 2.43", "guest's_Bader_charge_e": -0.91, "cell's_moment_μB": 0}, "cell 2": {"from_its_crystal_eV": 1.13, "charge_correction_in_that_eV": 0.17, "film's_bonds_changed": {"broken": {"Si–N": 2, "B–C": 1, "B–N": 2}, "made": {"Si–N": 2, "B–N": 3}}, "neighbours_Å": "B 1.92, N 2.08, N 2.17, Si 2.31, N 2.51", "guest's_Bader_charge_e": -0.59, "cell's_moment_μB": 0}, "cell 3": {"charge_correction_in_that_eV": 0.24, "film's_bonds_changed": {"broken": {"Si–N": 6, "Si–C": 1, "B–C": 2, "B–N": 4, "N–H": 1}, "made": {"Si–N": 6, "B–N": 7, "B–C": 1, "N–H": 1}}, "neighbours_Å": "B 2.23, Si 2.26, Si 2.28, N 2.31, N 2.31, Si 2.62", "guest's_Bader_charge_e": -1.2, "cell's_moment_μB": 2.0, "guest's_Hirshfeld_moment_μB": 0.11, "lowest_empty_level": {"over_the_film's_valence_edge_eV": 1.87, "share_on_the_guest": 0.1}, "atoms_within_3.6_Å_of_the_guest_xyz": "B 1.88 0.10 1.19; Si -1.54 0.24 1.63; Si 0.63 2.06 0.74; N -1.51 -0.89 -1.50; N 0.59 -0.37 -2.20; Si 0.04 -2.11 -1.55; B -0.79 -0.03 -2.50; N 1.75 1.35 1.97; N -0.38 -2.99 -0.07; H 0.05 1.32 2.89; B -2.78 -1.36 -0.94; N 1.77 -2.47 -1.30; C 1.35 3.00 -0.62; N 3.11 -0.79 1.01; N -0.97 1.29 3.04; Si 3.05 -1.54 -0.62; N -2.74 1.70 1.34; N -0.68 3.21 1.25"}}}, "0": {"mean_from_its_crystal_eV": {"r²SCAN+rVV10": -0.14, "PBEsol": -0.11}, "mean_from_the_free_atom_eV": {"r²SCAN": -7.28, "r²SCAN+rVV10": -7.72, "PBEsol": -8.49, "HSE06": -6.81, "DD-PBE0": -6.74}, "r²SCAN_lowest_sites": {"cell 1": {"from_its_crystal_eV": -0.54, "film's_bonds_changed": {"broken": {"Si–N": 2, "B–C": 1}, "made": {"Si–N": 1, "B–N": 1, "C–N": 1}}, "neighbours_Å": "B 2.01, C 2.04, Si 2.34, Si 2.38", "guest's_Bader_charge_e": -0.86, "cell's_moment_μB": 1.0, "guest's_Hirshfeld_moment_μB": 0.24, "highest_filled_level": {"over_the_film's_valence_edge_eV": 1.49, "share_on_the_guest": 0.21}, "lowest_empty_level": {"over_the_film's_valence_edge_eV": 2.26, "share_on_the_guest": 0.22}}, "cell 2": {"film's_bonds_changed": {"broken": {"Si–N": 2, "B–C": 1, "B–N": 2}, "made": {"Si–N": 2, "B–N": 3}}, "neighbours_Å": "B 1.92, N 2.08, N 2.18, Si 2.31, N 2.52", "guest's_Bader_charge_e": -0.58, "cell's_moment_μB": 1.0, "highest_filled_level": {"over_the_film's_valence_edge_eV": 0.29, "share_on_the_guest": 0.62}}, "cell 3": {"film's_bonds_changed": {"broken": {"Si–N": 6, "Si–C": 1, "B–C": 2, "B–N": 4, "N–H": 1}, "made": {"Si–N": 6, "B–N": 7, "B–C": 1, "N–H": 1}}, "neighbours_Å": "C 2.15, N 2.17, N 2.18, B 2.25, Si 2.34, Si 2.41", "guest's_Bader_charge_e": -0.35, "cell's_moment_μB": 1.0, "guest's_Hirshfeld_moment_μB": 0.19, "highest_filled_level": {"over_the_film's_valence_edge_eV": 0.48, "share_on_the_guest": 0.36}, "lowest_empty_level": {"over_the_film's_valence_edge_eV": 2.0, "share_on_the_guest": 0.19}, "atoms_within_3.6_Å_of_the_guest_xyz": "C 1.08 1.82 -0.40; N -1.25 -1.45 -1.01; N 0.79 -0.91 -1.81; B -0.58 -0.57 -2.10; Si 0.83 1.72 1.35; Si -1.39 -0.13 1.97; Si 0.26 -2.61 -0.98; B -2.54 -1.92 -0.45; N 2.02 0.80 2.43; B 2.68 -0.30 1.92; N -0.46 2.80 1.85; N -2.56 1.25 1.88; N -1.08 0.11 -3.24; H 0.27 0.79 3.38; Si 2.37 -0.57 -2.53; B 0.99 3.18 -1.18; N -0.14 -3.56 0.47"}}}, "+1": {"mean_from_its_crystal_eV": {"r²SCAN+rVV10": 0.06, "PBEsol": -0.05}, "mean_from_the_free_atom_eV": {"r²SCAN": -7.07, "r²SCAN+rVV10": -7.52, "PBEsol": -8.43, "HSE06": -6.77, "DD-PBE0": -6.7}, "r²SCAN_lowest_sites": {"cell 1": {"from_its_crystal_eV": -0.88, "charge_correction_in_that_eV": 0.1, "film's_bonds_changed": {"broken": {"Si–N": 2, "B–C": 1}, "made": {"Si–N": 1, "B–N": 2, "C–N": 1}}, "neighbours_Å": "C 2.03, N 2.30, Si 2.32, B 2.34, Si 2.37", "guest's_Bader_charge_e": -0.85, "cell's_moment_μB": 0, "lowest_empty_level": {"over_the_film's_valence_edge_eV": 1.78, "share_on_the_guest": 0.22}, "atoms_within_3.6_Å_of_the_guest_xyz": "C 0.92 1.36 1.19; N -0.85 -1.88 -1.01; Si -1.59 1.15 -1.24; B -1.58 -1.72 0.20; Si 1.76 0.13 -1.58; N 1.67 -1.57 -1.80; Si -0.59 1.62 2.36; B -1.23 -0.92 2.62; N 1.09 2.80 0.69; Si 2.77 1.00 1.02; N 2.23 -2.01 0.95; N -1.84 0.42 2.58; Si 0.48 -2.76 -1.58; N 3.00 0.97 -0.68; C -1.64 -2.18 1.72; N -0.96 2.76 -1.59; Si -0.38 3.31 -0.07; N -3.00 1.46 -0.16; B 1.16 -2.99 1.04; N -1.45 2.79 1.25; Si -2.26 -1.52 -2.02; N -3.06 -1.45 -0.31; C -2.15 0.12 -2.65"}, "cell 2": {"from_its_crystal_eV": 1.67, "charge_correction_in_that_eV": 0.22, "film's_bonds_changed": {"broken": {"Si–N": 2, "B–C": 1, "B–N": 2}, "made": {"Si–N": 2, "B–N": 3}}, "neighbours_Å": "B 2.00, N 2.08, N 2.15, N 2.33, Si 2.44", "guest's_Bader_charge_e": -0.04, "cell's_moment_μB": 2.0, "guest's_Hirshfeld_moment_μB": 0.64, "highest_filled_level": {"over_the_film's_valence_edge_eV": -0.6, "share_on_the_guest": 0.37}, "lowest_empty_level": {"over_the_film's_valence_edge_eV": 0.59, "share_on_the_guest": 0.55}, "atoms_within_3.6_Å_of_the_guest_xyz": "B -0.02 1.98 -0.26; N -0.04 -0.17 2.08; N -0.03 1.46 -1.57; N -0.94 -2.10 0.41; Si 2.26 0.90 0.11; B 1.40 -0.20 2.15; H -1.79 1.31 -1.79; Si 0.95 0.57 -2.67; Si 0.18 -2.10 2.11; N 0.45 -1.10 -2.76; N 2.47 0.44 -1.83; N 0.05 3.11 0.57; B -0.29 -3.12 -0.44; N 1.16 -2.87 -0.63; N 2.25 1.00 2.04; N 1.84 -1.52 2.30; C 3.32 -0.63 0.11; H -0.49 -1.29 -3.09; Si -0.91 0.84 3.15; B 3.00 -0.85 -1.36; B -3.04 0.32 1.59; N -2.28 1.40 2.20"}, "cell 3": {"charge_correction_in_that_eV": 0.18, "film's_bonds_changed": {"broken": {"Si–N": 6, "Si–C": 1, "B–C": 2, "B–N": 4, "N–H": 1}, "made": {"Si–N": 7, "B–N": 7, "B–C": 1, "N–H": 1}}, "neighbours_Å": "C 1.95, N 2.16, N 2.23, B 2.25, Si 2.48", "guest's_Bader_charge_e": 0.1, "cell's_moment_μB": 0, "lowest_empty_level": {"over_the_film's_valence_edge_eV": 0.81, "share_on_the_guest": 0.29}, "atoms_within_3.6_Å_of_the_guest_xyz": "C 0.88 1.73 -0.21; N 0.75 -1.04 -1.74; N -1.31 -1.54 -0.94; B -0.64 -0.70 -2.04; Si -1.44 -0.25 1.99; Si 0.99 1.90 1.58; Si 0.18 -2.76 -0.95; N 1.96 0.61 2.49; B 2.60 -0.48 1.96; B -2.61 -2.04 -0.41; B 0.89 3.07 -1.10; N -0.52 2.74 1.93; N -1.13 -0.05 -3.21; N -2.61 1.13 1.91; H 0.21 0.64 3.40; Si 2.32 -0.73 -2.50"}}}}, "charges_with_no_value": {"+2": "In r²SCAN a hole lies in the film, or in a new bond between its anions, in most or all of the cells.", "+3": "In r²SCAN much of the spin lies in the film, away from the guest, in most or all of the cells."}, "doubts": ["Some of these results are doubtful; see the notes after them."], "notes_on_the_results": {"doubts": ["No lower charge than the stablest was tried.", "At charge −1 in cell 1, the guest binds to or undoes a flaw of the cell's own (C with 3 bonds, Si with 3 bonds), which may hold some of the charge, and may be rarer in a real film.", "At charge −1 in cell 2, the guest binds to or undoes a flaw of the cell's own (N with 2 bonds), which may hold some of the charge, and may be rarer in a real film.", "At charge −1 in cell 2, the film is close to its structure at another charge, which ends 1.76 eV lower in r²SCAN once the guest is taken out, and that gain isn't counted here either.", "At charge −1 in cell 3, the guest binds to or undoes a flaw of the cell's own (B with 4 bonds, N with 4 bonds), which may hold some of the charge, and may be rarer in a real film.", "At charge −1 in cell 3, the film is close to its structure at another charge, which ends 0.82 eV lower in r²SCAN once the guest is taken out, and that gain isn't counted here either.", "At charge 0 in cell 1, the guest binds to or undoes a flaw of the cell's own (B with 2 bonds, C with 3 bonds, N with 4 bonds, Si with 3 bonds, Si with 5 bonds), which may hold some of the charge, and may be rarer in a real film.", "At charge 0 in cell 2, in PBEsol, a hole lies in the film, or in a new bond between its anions.", "At charge 0 in cell 2, in r²SCAN, r²SCAN+rVV10, HSE06 and DD-PBE0, much of the spin lies in the film, away from the guest.", "At charge 0 in cell 2, the guest binds to or undoes a flaw of the cell's own (N with 2 bonds), which may hold some of the charge, and may be rarer in a real film.", "At charge 0 in cell 2, the film is close to its structure at another charge, which ends 1.76 eV lower in r²SCAN once the guest is taken out, and that gain isn't counted here either.", "At charge 0 in cell 3, the guest binds to or undoes a flaw of the cell's own (B with 4 bonds, N with 4 bonds), which may hold some of the charge, and may be rarer in a real film.", "At charge 0 in cell 3, the film is close to its structure at another charge, which ends 0.82 eV lower in r²SCAN once the guest is taken out, and that gain isn't counted here either.", "At charge 0, the cells' sites rank quite differently in PBEsol than in r²SCAN, so the mean there is probably too high, and its levels unsure.", "At charge +1 in cell 1, the guest binds to or undoes a flaw of the cell's own (B with 2 bonds, C with 3 bonds, Si with 3 bonds), which may hold some of the charge, and may be rarer in a real film.", "At charge +1 in cell 2, in PBEsol, a hole lies in the film, or in a new bond between its anions.", "At charge +1 in cell 2, in r²SCAN, r²SCAN+rVV10, HSE06 and DD-PBE0, much of the spin lies in the film, away from the guest.", "At charge +1 in cell 2, the guest binds to or undoes a flaw of the cell's own (N with 2 bonds), which may hold some of the charge, and may be rarer in a real film.", "At charge +1 in cell 2, a site that was lower only by the film's own settling was passed over.", "At charge +1 in cell 2, the film ends 1.18 eV lower in r²SCAN once the guest is taken out again, and that gain isn't counted.", "At charge +1 in cell 3, the guest binds to or undoes a flaw of the cell's own (B with 4 bonds, N with 4 bonds), which may hold some of the charge, and may be rarer in a real film.", "At charge +1 in cell 3, the film ends 0.82 eV lower in r²SCAN once the guest is taken out again, and that gain isn't counted.", "At charge +1, the cells' sites rank quite differently in PBEsol than in r²SCAN, so the mean there is probably too high, and its levels unsure."]}, "run_times": ["the guest's starting places, by geometry alone, 3 runs: 20 to 21 s each on 4 vCPUs (Intel Xeon).", "relaxations with a learned potential, and not DFT, 30 runs (125 atoms): 6 to 36 s each on one shared H100.", "relaxations at each charge, in r²SCAN at the searches' cutoff, in our DFT code, 3 runs (125 atoms): 253 to 289 s each on one H100.", "relaxations at each charge, in r²SCAN at the searches' cutoff, in our DFT code, 12 runs (125 atoms): 102 to 3,097 s each on 4 vCPUs (AMD EPYC 9755).", "single points in r²SCAN, then r²SCAN+rVV10, then PBEsol, with the search for lower states, in our DFT code, 15 runs (124 to 125 atoms): 41 to 669 s each on 8 vCPUs (AMD EPYC, AMD EPYC 9755, Intel Xeon).", "single points in HSE06, then DD-PBE0, with the search for lower states, in our DFT code, 3 runs (124 atoms): 13 to 15 s each on one H200.", "relaxations of the film with the guest taken out, in r²SCAN at the searches' cutoff, in our DFT code, 9 runs (124 atoms): 58 to 355 s each on 4 vCPUs (AMD EPYC, AMD EPYC 9755, Intel Xeon).", "single points in r²SCAN, with the search for lower states, in our DFT code, 9 runs (124 atoms): 53 to 811 s each on 8 vCPUs (AMD EPYC 9755, Intel Xeon).", "single points in HSE06, then DD-PBE0, with the search for lower states, in our DFT code, 12 runs (125 atoms): 23 to 40 s each on one H100.", "the free atom in r²SCAN, in our DFT code (1 atoms): 272 s on 8 vCPUs (AMD EPYC).", "the free atom in r²SCAN+rVV10, in our DFT code (1 atoms): 353 s on 8 vCPUs (AMD EPYC).", "the free atom in PBEsol, in our DFT code (1 atoms): 389 s on 8 vCPUs (AMD EPYC).", "the free atom in HSE06, in our DFT code (1 atoms): 138 s on 8 vCPUs (AMD EPYC).", "the free atom in DD-PBE0, in our DFT code (1 atoms): 143 s on 8 vCPUs (Intel Xeon).", "the guest's own crystal, relaxed in r²SCAN, in our DFT code (1 atoms): 13 s on 8 vCPUs (AMD EPYC).", "the guest's own crystal, relaxed in r²SCAN+rVV10, in our DFT code (1 atoms): 15 s on 8 vCPUs (AMD EPYC).", "the guest's own crystal, relaxed in PBEsol, in our DFT code (1 atoms): 10 s on 8 vCPUs (AMD EPYC)."]}